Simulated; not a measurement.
{"formula": "Np2Rh2In", "space_group": "P4/mbm", "property": "relaxed structure and formation energy", "method": {"name": "r²SCAN", "program": "dft", "known_error": "On compounds of Pa to Cm in our tests, with or without rVV10, it missed over 50 measured formation enthalpies by 0.07 to 0.08 eV per atom and 147 volumes by 2.2% on average."}, "notes": ["A learned potential took the relaxation's first steps, and DFT finished it. No distortion of lower symmetry was looked for, except any that an order of spins or orbitals brings, so the crystal may be unstable against one.", "The values with spin–orbit coupling rest on a further run, with no atom moved and the spins started along c. All the others leave it out. With Pa to Cm we haven't tested the coupling's effect on the formation energy, which can differ much between functionals.", "The hull is built from a list of measured and predicted phases of these elements, in the same method. Most of those were relaxed by a learned potential and then loosely by DFT, which in a few left the potential's cell as it was.", "In our tests the cohesive energies of 22 transition metals missed by 0.4 eV per atom on average, and a compound carries its elements' errors in proportion.", "In our tests the cohesive energies of Th to Cm missed by up to 1 eV per atom.", "The states at the Fermi level are averaged over about 0.1 eV.", "The formation energy is relative to α-Np, fcc Rh and tetragonal In.", "Our list of phases has no other structure of this formula, so none was compared.", "A partly filled 5f shell has several states in r²SCAN, and a calculation can end in one that is up to 0.1 eV per atom above the lowest, with another gap and another ranking of the magnetic orders. In our tests, r²SCAN's volumes for metals with moments on uranium, plutonium or americium ran from 6% too small to 15% too large.", "The moments on neptunium are the spins alone, without the orbital moment, which opposes the spin and is usually as large or larger. The real moments on neptunium, and their order, may be quite different, and in many such metals they vanish.", "Neptunium has no stable isotope, so this crystal is radioactive.", "DFT can miss strong correlation in the 5f bands of neptunium, so the real states at the Fermi level may be quite different.", "r²SCAN can give a metal moments that are too large, or that the real one lacks, and can choose the wrong order."], "caution": "Some of these results are doubtful; see the notes after them.", "values": {"formation_energy_eV_per_atom": -0.686, "energy_above_hull_meV_per_atom": 0, "cohesive_energy_eV_per_atom": 5.09, "band_gap_eV": 0.0, "states_at_fermi_level_per_eV_per_atom": 0.76, "unenhanced_sommerfeld_coefficient_mJ_per_K2_per_mol_of_atoms": 1.8, "density_g_per_cm3": 12.32, "volume_Å3_per_atom": 21.42, "magnetic_order": "antiferromagnetic", "kind_of_order_is_decided_in_this_method": true, "net_moment_μB_per_formula_unit": 0.0, "formation_energy_with_spin_orbit_eV_per_atom": -0.667, "band_gap_with_spin_orbit_eV": 0.0, "states_at_fermi_level_with_spin_orbit_per_eV_per_atom": 0.91, "dimensions_of_bonding": 3, "is_polar": false, "nearest_neighbours_Å": {"Np–Rh": 2.81, "Rh–In": 2.92}, "neighbours": {"Np": "6 Rh (2 at 2.81 and 4 at 2.98 Å), 4 In at 3.38 Å and 1 Np at 3.56 Å", "Rh": "6 Np (2 at 2.81 and 4 at 2.98 Å), 2 In at 2.92 Å and 1 Rh at 2.93 Å", "In": "4 Rh at 2.92 Å and 8 Np at 3.38 Å"}, "shortest_distances_of_other_pairs_Å": {"In–In": 3.77}, "lowest_mixture_of_other_formulas": [{"formula": "NpRh", "space_group": "Cmcm", "share_of_atoms": 0.72, "formation_energy_eV_per_atom": -0.673, "structure_is_by_analogy": true}, {"formula": "NpRhIn5", "space_group": "P4/mmm", "share_of_atoms": 0.28, "formation_energy_eV_per_atom": -0.468, "structure_is_by_analogy": true}], "energy_above_that_mixture_meV_per_atom": -70}, "structure": {"cell": {"a": 7.533, "c": 3.774}, "sites": [["Np", "4g", 0.167, 0.667, 0], ["Rh", "4h", 0.3627, 0.8627, 0.5], ["In", "2b", 0, 0, 0.5]], "relaxed_in": "r²SCAN", "before_relaxation": {"source": "a calculated one from the Materials Project", "space_group": "P4/mbm", "cell": {"a": 7.611, "c": 3.651}, "sites": [["Np", "4g", 0.1695, 0.6695, 0], ["Rh", "4h", 0.365, 0.865, 0.5], ["In", "2b", 0, 0, 0.5]]}}, "notes_on_the_results": {"notes": ["The relaxed crystal is itself among the listed phases, one from the Materials Project, and the Materials Project or the COD lists a sample in its space group.", "In its magnetic order, a distortion shifts atoms by up to 0.07 Å, which is averaged out in the structure that is given."]}, "run_times": {"relaxation_and_ground_state": ["r²SCAN single point, 4 runs (10 atoms, spin-polarised): from 49 s (63 k-points) to 2.7 min (400 k-points) on 4 vCPUs (AMD EPYC), summing to 6.3 min.", "r²SCAN single point, 15 runs (spin-polarised): from 38 s to 6.0 min (both of those: 20 atoms, 108 k-points, light settings) on 16 vCPUs (AMD EPYC), summing to 35 min.", "r²SCAN relaxation, 3 runs (spin-polarised): from 3.8 min (10 atoms, 192 k-points, 7 steps) to 9.6 min (20 atoms, 256 k-points, 5 steps) on 16 vCPUs (AMD EPYC), summing to 17 min.", "r²SCAN single point with band energies (20 atoms, 256 k-points, bands at 89 k-points, spin-polarised): 2.5 min on 16 vCPUs (AMD EPYC).", "r²SCAN single point with density of states (20 atoms, 45 k-points, 360-point k-mesh for the density of states, spin-polarised): 50 s on 16 vCPUs (AMD EPYC).", "r²SCAN+SOC single point with density of states (20 atoms, 45 k-points, 360-point k-mesh for the density of states): 16 min on 16 vCPUs (AMD EPYC).", "Together these used 19 vCPU-hours."]}}